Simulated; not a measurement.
{"series": "Wet etching by water, with 3 further water molecules: Ge–SiH₃, with OH or SiH₃ on the centre", "what_changes": "the number of SiH₃ groups on the centre", "about": "These values are gathered from the members' own records, and the series may have further members that aren't given here. A pair of members is compared in the methods that have both. The methods disagree on it if two put it in opposite orders, each by more than any stated margin, and it's otherwise too close to tell if one is within that margin. Signs are counted likewise. A percentage is null where the mean size is within the margin. Agreement between methods doesn't show that they're right.", "quantities": [{"quantity": "the free-energy barrier at 25 °C, in kJ/mol, as the largest rise from the separate reactants, their complex or an intermediate", "methods_and_checks": ["Each cluster is a free molecule, whose name gives the bond that breaks after a dash, or as atoms 1 and 2 of its SMILES, and one step's rate isn't a film's etch rate. The functionals' values are def2-TZVPD single points by PySCF 2.15.1, in SMD water unless another continuum is named, on B3LYP-D4's structures, which a learned potential proposed, and with B3LYP-D4's vibrations. Any CCSD(T) is Psi4 1.11's DLPNO, with MP2's correction to the basis limit and ωB97M-V's solvation. The separate reactants are the cluster alone, and the etchant with its waters, each at 1 mol/L but for water, which is pure. Every method's barrier is along the path whose top is the lowest found by ωB97M-V, though it may start from a minimum beside that path, and every method's highest free energy is on that same path, which needn't be the lowest by the other methods. These calculations missed their check against measurements. ωB97M-V's barriers are 13 kJ/mol (17%) off on average for molecules in water, and order 49 of 53 clearly different pairs rightly, but its differences are about as far off as the measured ones are large. Against films' etch rates it's 27 kJ/mol (30%) off for Si, Ge and their compounds, and 44 (54%) too low for metals' oxides. It orders only 24 of 35 clear pairs of films rightly, and wrongly makes nitride faster than silica in dilute HF, and Ge slower than Si in H₂O₂."], "members": [{"member": "Ge(OH)₃–SiH₃", "note": "Associative.", "ωB97M-V": 171.9, "PBE0-D3(BJ)": 162.8, "r²SCAN-D4": 159.8, "LC-ωPBE-D3(BJ)": 181.9, "ωB97M-V in C-PCM": 182.3}, {"member": "Ge(SiH₃)(OH)₂–SiH₃", "note": "Associative.", "ωB97M-V": 159.4, "PBE0-D3(BJ)": 151.4, "r²SCAN-D4": 147.4, "LC-ωPBE-D3(BJ)": 170.8, "CCSD(T)": 174.9, "ωB97M-V in C-PCM": 165.3}, {"member": "Ge(SiH₃)₂(OH)–SiH₃", "note": "Direct.", "ωB97M-V": 164.1, "PBE0-D3(BJ)": 159.8, "r²SCAN-D4": 158.4, "LC-ωPBE-D3(BJ)": 174.6, "ωB97M-V in C-PCM": 170.7}, {"member": "Ge(SiH₃)₃–SiH₃", "note": "Direct.", "ωB97M-V": 210.8, "PBE0-D3(BJ)": 214.1, "r²SCAN-D4": 215.5, "LC-ωPBE-D3(BJ)": 224.2, "ωB97M-V in C-PCM": 224.1}], "agreement": {"margin": 4.0, "all methods": {"on_each_member's_sign": {"agree": 4, "disagree": 0}, "on_each_pair's_order": {"agree": 4, "disagree": 0, "too_close_to_tell": 2}}, "PBE0-D3(BJ) against ωB97M-V": {"on_each_member's_sign": {"agree": 4, "disagree": 0}, "on_each_pair's_order": {"agree": 5, "disagree": 0, "too_close_to_tell": 1}, "mean_difference": -4.52, "mean_absolute_difference_as_percent_of_the_mean_size": 3.5, "mean_absolute_difference_in_changes_between_members_as_percent_of_their_mean_size": 25.2}, "r²SCAN-D4 against ωB97M-V": {"on_each_member's_sign": {"agree": 4, "disagree": 0}, "on_each_pair's_order": {"agree": 5, "disagree": 0, "too_close_to_tell": 1}, "mean_difference": -6.27, "mean_absolute_difference_as_percent_of_the_mean_size": 4.9, "mean_absolute_difference_in_changes_between_members_as_percent_of_their_mean_size": 35.0}, "LC-ωPBE-D3(BJ) against ωB97M-V": {"on_each_member's_sign": {"agree": 4, "disagree": 0}, "on_each_pair's_order": {"agree": 5, "disagree": 0, "too_close_to_tell": 1}, "mean_difference": 11.3, "mean_absolute_difference_as_percent_of_the_mean_size": 6.4, "mean_absolute_difference_in_changes_between_members_as_percent_of_their_mean_size": 6.9}, "ωB97M-V in C-PCM against ωB97M-V": {"on_each_member's_sign": {"agree": 4, "disagree": 0}, "on_each_pair's_order": {"agree": 6, "disagree": 0}, "mean_difference": 9.05, "mean_absolute_difference_as_percent_of_the_mean_size": 5.1, "mean_absolute_difference_in_changes_between_members_as_percent_of_their_mean_size": 16.0}}}, {"quantity": "the path's highest free energy above the separate reactants at 25 °C, in kJ/mol", "methods_and_checks": ["Each cluster is a free molecule, whose name gives the bond that breaks after a dash, or as atoms 1 and 2 of its SMILES, and one step's rate isn't a film's etch rate. The functionals' values are def2-TZVPD single points by PySCF 2.15.1, in SMD water unless another continuum is named, on B3LYP-D4's structures, which a learned potential proposed, and with B3LYP-D4's vibrations. Any CCSD(T) is Psi4 1.11's DLPNO, with MP2's correction to the basis limit and ωB97M-V's solvation. The separate reactants are the cluster alone, and the etchant with its waters, each at 1 mol/L but for water, which is pure. Every method's barrier is along the path whose top is the lowest found by ωB97M-V, though it may start from a minimum beside that path, and every method's highest free energy is on that same path, which needn't be the lowest by the other methods. These calculations missed their check against measurements. ωB97M-V's barriers are 13 kJ/mol (17%) off on average for molecules in water, and order 49 of 53 clearly different pairs rightly, but its differences are about as far off as the measured ones are large. Against films' etch rates it's 27 kJ/mol (30%) off for Si, Ge and their compounds, and 44 (54%) too low for metals' oxides. It orders only 24 of 35 clear pairs of films rightly, and wrongly makes nitride faster than silica in dilute HF, and Ge slower than Si in H₂O₂."], "members": [{"member": "Ge(OH)₃–SiH₃", "ωB97M-V": 171.9, "PBE0-D3(BJ)": 162.8, "r²SCAN-D4": 159.8, "LC-ωPBE-D3(BJ)": 181.9, "ωB97M-V in C-PCM": 182.3}, {"member": "Ge(SiH₃)(OH)₂–SiH₃", "ωB97M-V": 159.4, "PBE0-D3(BJ)": 151.4, "r²SCAN-D4": 147.4, "LC-ωPBE-D3(BJ)": 170.8, "CCSD(T)": 174.9, "ωB97M-V in C-PCM": 165.3}, {"member": "Ge(SiH₃)₂(OH)–SiH₃", "ωB97M-V": 164.1, "PBE0-D3(BJ)": 159.8, "r²SCAN-D4": 158.4, "LC-ωPBE-D3(BJ)": 174.6, "ωB97M-V in C-PCM": 170.7}, {"member": "Ge(SiH₃)₃–SiH₃", "ωB97M-V": 210.8, "PBE0-D3(BJ)": 214.1, "r²SCAN-D4": 215.5, "LC-ωPBE-D3(BJ)": 224.2, "ωB97M-V in C-PCM": 224.1}], "agreement": {"margin": 4.0, "all methods": {"on_each_member's_sign": {"agree": 4, "disagree": 0}, "on_each_pair's_order": {"agree": 4, "disagree": 0, "too_close_to_tell": 2}}, "PBE0-D3(BJ) against ωB97M-V": {"on_each_member's_sign": {"agree": 4, "disagree": 0}, "on_each_pair's_order": {"agree": 5, "disagree": 0, "too_close_to_tell": 1}, "mean_difference": -4.52, "mean_absolute_difference_as_percent_of_the_mean_size": 3.5, "mean_absolute_difference_in_changes_between_members_as_percent_of_their_mean_size": 25.2}, "r²SCAN-D4 against ωB97M-V": {"on_each_member's_sign": {"agree": 4, "disagree": 0}, "on_each_pair's_order": {"agree": 5, "disagree": 0, "too_close_to_tell": 1}, "mean_difference": -6.27, "mean_absolute_difference_as_percent_of_the_mean_size": 4.9, "mean_absolute_difference_in_changes_between_members_as_percent_of_their_mean_size": 35.0}, "LC-ωPBE-D3(BJ) against ωB97M-V": {"on_each_member's_sign": {"agree": 4, "disagree": 0}, "on_each_pair's_order": {"agree": 5, "disagree": 0, "too_close_to_tell": 1}, "mean_difference": 11.3, "mean_absolute_difference_as_percent_of_the_mean_size": 6.4, "mean_absolute_difference_in_changes_between_members_as_percent_of_their_mean_size": 6.9}, "ωB97M-V in C-PCM against ωB97M-V": {"on_each_member's_sign": {"agree": 4, "disagree": 0}, "on_each_pair's_order": {"agree": 6, "disagree": 0}, "mean_difference": 9.05, "mean_absolute_difference_as_percent_of_the_mean_size": 5.1, "mean_absolute_difference_in_changes_between_members_as_percent_of_their_mean_size": 16.0}}}, {"quantity": "the free energy of the whole reaction with the neutral reagent, between separate molecules with no explicit water at 25 °C, in kJ/mol", "methods_and_checks": ["Each cluster is a free molecule, whose name gives the bond that breaks after a dash, or as atoms 1 and 2 of its SMILES, and one step's rate isn't a film's etch rate. The functionals' values are def2-TZVPD single points by PySCF 2.15.1, in SMD water unless another continuum is named, on B3LYP-D4's structures, which a learned potential proposed, and with B3LYP-D4's vibrations. Any CCSD(T) is Psi4 1.11's DLPNO, with MP2's correction to the basis limit and ωB97M-V's solvation. The separate reactants are the cluster alone, and the etchant with its waters, each at 1 mol/L but for water, which is pure.", "Against eight measured equilibria, ωB97M-V's net reactions are 28 kJ/mol (109%) too favourable for the four in which HF replaces a borate's OH, and 6 (47%) off on average for the rest."], "members": [{"member": "Ge(OH)₃–SiH₃", "ωB97M-V": -31.9, "PBE0-D3(BJ)": -18.5, "r²SCAN-D4": -29.5, "LC-ωPBE-D3(BJ)": -26.4, "CCSD(T)": -27.9, "ωB97M-V in C-PCM": -35.8}, {"member": "Ge(SiH₃)(OH)₂–SiH₃", "ωB97M-V": -41.9, "PBE0-D3(BJ)": -27.2, "r²SCAN-D4": -40.2, "LC-ωPBE-D3(BJ)": -33.3, "CCSD(T)": -37.3, "ωB97M-V in C-PCM": -43.0}, {"member": "Ge(SiH₃)₂(OH)–SiH₃", "ωB97M-V": -26.0, "PBE0-D3(BJ)": -9.1, "r²SCAN-D4": -21.6, "LC-ωPBE-D3(BJ)": -15.9, "CCSD(T)": -18.8, "ωB97M-V in C-PCM": -27.4}, {"member": "Ge(SiH₃)₃–SiH₃", "ωB97M-V": 16.4, "PBE0-D3(BJ)": 32.1, "r²SCAN-D4": 20.3, "LC-ωPBE-D3(BJ)": 28.1, "CCSD(T)": 25.6, "ωB97M-V in C-PCM": 15.9}], "agreement": {"margin": 4.0, "all methods": {"on_each_member's_sign": {"agree": 4, "disagree": 0}, "on_each_pair's_order": {"agree": 6, "disagree": 0}}, "PBE0-D3(BJ) against ωB97M-V": {"on_each_member's_sign": {"agree": 4, "disagree": 0}, "on_each_pair's_order": {"agree": 6, "disagree": 0}, "mean_difference": 15.2, "mean_absolute_difference_as_percent_of_the_mean_size": 52.2, "mean_absolute_difference_in_changes_between_members_as_percent_of_their_mean_size": 6.4}, "r²SCAN-D4 against ωB97M-V": {"on_each_member's_sign": {"agree": 4, "disagree": 0}, "on_each_pair's_order": {"agree": 6, "disagree": 0}, "mean_difference": 3.1, "mean_absolute_difference_as_percent_of_the_mean_size": 10.7, "mean_absolute_difference_in_changes_between_members_as_percent_of_their_mean_size": 5.3}, "LC-ωPBE-D3(BJ) against ωB97M-V": {"on_each_member's_sign": {"agree": 4, "disagree": 0}, "on_each_pair's_order": {"agree": 6, "disagree": 0}, "mean_difference": 8.98, "mean_absolute_difference_as_percent_of_the_mean_size": 30.9, "mean_absolute_difference_in_changes_between_members_as_percent_of_their_mean_size": 11.1}, "CCSD(T) against ωB97M-V": {"on_each_member's_sign": {"agree": 4, "disagree": 0}, "on_each_pair's_order": {"agree": 6, "disagree": 0}, "mean_difference": 6.25, "mean_absolute_difference_as_percent_of_the_mean_size": 21.5, "mean_absolute_difference_in_changes_between_members_as_percent_of_their_mean_size": 10.1}, "ωB97M-V in C-PCM against ωB97M-V": {"on_each_member's_sign": {"agree": 4, "disagree": 0}, "on_each_pair's_order": {"agree": 6, "disagree": 0}, "mean_difference": -1.72, "mean_absolute_difference_as_percent_of_the_mean_size": 5.9, "mean_absolute_difference_in_changes_between_members_as_percent_of_their_mean_size": 5.8}}}]}